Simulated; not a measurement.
{"formula": "CaMoSbO6", "space_group": "C2/c", "property": "magnetic ground state among collinear orders", "method": {"name": "r²SCAN+U (U = 2.7 eV on Mo)", "program": "dft", "known_error": "On oxides and halides with a U in our tests, it told rightly whether a magnet has a net moment or is an antiferromagnet in 158 of 184, missed measured ordered moments by 0.3 μB on average, and gave an order to 10 of 11 that really have none. Its competing phases and elements may have used one too. Put on one zero, their energies agreed within 0.13 meV per atom in nine of ten, but about one magnetic run in fifty ended in another state."}, "notes": ["The moments are spins alone, and a site's is that within a sphere whose radius is about 0.4 of its atom's shortest bond. That holds only a third to three quarters of a 4d or 5d ion's spin.", "A label such as O3 counts that element's sites, in the structure's order.", "The values with spin–orbit coupling rest on a further run, with no atom moved and the spins started along c. All the others leave it out.", "The gap in r²SCAN+U may be too narrow, but a U on Mo or W can also open a gap in a crystal that is really a metal.", "A U can give moments to a compound with one d electron that really has none, as it does the metal SrVO₃, and VO₂, whose ions really pair.", "With a U, an order of the d orbitals can distort a crystal far more than it really does."], "caution": "Some of these results are doubtful; see the notes after them.", "structure": {"cell": {"a": 5.164, "b": 9.353, "c": 9.93, "beta": 91.25}, "sites": [["Ca", "4a", 0, 0, 0], ["Mo", "4e", 0, 0.3372, 0.25], ["Sb", "4e", 0, 0.6599, 0.25], ["O", "8f", 0.1274, 0.4955, 0.1408], ["O", "8f", 0.1843, 0.1799, 0.141], ["O", "8f", 0.1903, 0.1902, 0.6434]], "relaxed_in": "r²SCAN+U (U = 2.7 eV on Mo)", "starting_structure": "a calculated one from the Alexandria database"}, "values": {"magnetic_order": "antiferromagnetic", "kind_of_order_is_decided_in_this_method": true, "net_moment_μB_per_formula_unit": 0.0, "site_moments_μB": {"Mo": [0.53, -0.53], "O3": [0.03, -0.03]}, "with_spin_orbit": {"sizes_of_spin_moments_μB": {"Mo": 0.53}}, "without_it_on_the_same_k_points": {"sizes_of_spin_moments_μB": {"Mo": 0.53}}, "list_of_orders_from_another_structure_or_filling": [{"order": "the ground state's order (spins opposed in 2/3 of the Mo–Mo pairs at 5.28 Å and 1/3 at 5.82 Å)", "energy_meV_per_magnetic_atom": -6.6}, {"order": "spins opposed in 2/3 of the Mo–Mo pairs at 5.28 Å and half at 5.82 Å", "energy_meV_per_magnetic_atom": -6.5}, {"order": "spins opposed in 2/3 of the Mo–Mo pairs at 5.28 Å and 2/3 at 5.82 Å", "energy_meV_per_magnetic_atom": -6.4}, {"order": "parallel spins", "energy_meV_per_magnetic_atom": 0}]}, "ground_state": {"method": "r²SCAN+U", "program": "dft", "energy_above_hull_meV_per_atom": 101}, "notes_on_the_results": {"notes": ["By their coarse meshes of k-points, the list's energies can be several meV off.", "The runs in the list of orders had another structure, spin state or filling of the orbitals than the ground state, so their energies don't measure the coupling of its spins.", "The crystal's relaxation began in space group P-31c with 18 atoms in the primitive cell, and didn't keep that symmetry.", "Spins are parallel out to 5.16 Å, and opposed in all of the Mo–Mo pairs at 5.34 Å and in none at 5.78 Å. The spins form alternating (1 0 −1) layers, 2.3 Å apart.", "This is the lowest state found from seven collinear starts. The list's distances and energies, per Mo, are from rougher runs with fewer k-points, on the structure to which parallel spins first relaxed. With the two compared states relaxed and with the full k-points, this state lies 1.5 meV per Mo below parallel spins. The list leaves out further states, from +0.3 up.", "Parallel spins gain 22 meV per Mo by a distortion that changes the crystal's symmetry, to which an opposed order led, and the comparison allows for that.", "The electrons with a U may settle in several states, and this is the lowest that a search found in this cell. The orbitals with a U have less symmetry than the starting structure, and the atoms were free to follow."]}}